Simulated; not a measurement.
{"formula": "Ba3Cr2MoO9", "space_group": "P6_3/mmc", "property": "infrared spectrum", "method": {"name": "r²SCAN+U (U = 1 eV on Cr and 2.7 eV on Mo), from the harmonic vibrations at Γ and the Born charges, with those charges from Berry phases, and with the electronic permittivity in HSE06", "program": "dft", "known_error": "In our tests of r²SCAN on 200 measured infrared and Raman lines of 41 crystals, half of the frequencies were within 1.6% and nine in ten within 7%, soft ones worst, but no intensity was compared with a measurement; none of those tests was on a magnet."}, "notes": ["By symmetry, the optical modes are 5A1g + 6E1g + 8E2g, seen in Raman spectra alone; 6A2u + 8E1u, seen in infrared spectra alone; and A1u + 2A2g + 6B1g + 2B1u + B2g + 6B2u + 7E2u, seen in neither.", "Only a few kinds of bond are examined in naming a mode's motion, so it may also stretch others.", "The magnetic order has less symmetry than the atoms, and the modes are averaged over its domains, so any splitting that it causes is left out.", "The lines are at their harmonic, transverse frequencies. Stability away from Γ wasn't calculated. Intensities are areas, averaged over directions and for a mole of the formula as it's written. A relative one has the largest as 100, and is null where symmetry forbids the line. Brackets give the direction of the field that is absorbed. Only the main shares of the kinetic energy are given.", "The remaining notes are on the crystal's structure and ground state.", "In our tests on oxides, the gap in r²SCAN with a U missed measured ones by 0.5 eV on average, and was about as often too wide as too narrow.", "r²SCAN+U can choose the wrong magnetic order, or give one to a crystal that really has none."], "caution": "Some of these results are doubtful; see the notes after them.", "structure": {"cell": {"a": 5.702, "c": 13.992}, "sites": [["Ba", "2b", 0, 0, 0.25], ["Ba", "4f", "1/3", "2/3", 0.1007], ["Cr", "4f", "1/3", "2/3", 0.6597], ["Mo", "2a", 0, 0, 0], ["O", "6h", 0.5162, 0.0324, 0.25], ["O", "12k", 0.1608, 0.3216, 0.5783]], "relaxed_in": "r²SCAN+U (U = 1 eV on Cr and 2.7 eV on Mo)", "starting_structure": "a calculated one from the Materials Project"}, "values": {"infrared_active_lines": 14, "strongest_line_cm-1": 369, "its_intensity_km_per_mol": 4839, "total_intensity_km_per_mol": 17696, "highest_polar_longitudinal_frequency_cm-1": 724, "lines": [{"frequency_cm-1": 72, "symmetry": "E2u", "relative_intensity": null, "raman_active": false, "kinetic_energy": "Ba 59%, Mo 19%, O 15%"}, {"frequency_cm-1": 73, "symmetry": "E2g", "relative_intensity": null, "raman_active": true, "kinetic_energy": "Ba 83%"}, {"frequency_cm-1": 95, "symmetry": "A2u (∥ c)", "relative_intensity": 0, "raman_active": false, "kinetic_energy": "Ba 84%"}, {"frequency_cm-1": 96, "symmetry": "B1g", "relative_intensity": null, "raman_active": false, "kinetic_energy": "Ba 99%"}, {"frequency_cm-1": 101, "symmetry": "B2u", "relative_intensity": null, "raman_active": false, "kinetic_energy": "Ba 99%"}, {"frequency_cm-1": 104, "symmetry": "E1g", "relative_intensity": null, "raman_active": true, "kinetic_energy": "Ba 81%"}, {"frequency_cm-1": 110, "symmetry": "A1g", "relative_intensity": null, "raman_active": true, "kinetic_energy": "Ba 99%"}, {"frequency_cm-1": 114, "symmetry": "E1u (⊥ c)", "relative_intensity": 0, "raman_active": false, "kinetic_energy": "Ba 94%"}, {"frequency_cm-1": 124, "symmetry": "E2g", "relative_intensity": null, "raman_active": true, "kinetic_energy": "Ba 99%"}, {"frequency_cm-1": 130, "symmetry": "B1g", "relative_intensity": null, "raman_active": false, "kinetic_energy": "Ba 99%"}, {"frequency_cm-1": 137, "symmetry": "A2u (∥ c)", "relative_intensity": 10, "raman_active": false, "kinetic_energy": "Ba 58%, O 21%, Cr 18%"}, {"frequency_cm-1": 149, "symmetry": "E2u", "relative_intensity": null, "raman_active": false, "kinetic_energy": "Ba 40%, O 30%, Mo 23%"}, {"frequency_cm-1": 150, "symmetry": "E1u (⊥ c)", "relative_intensity": 20, "raman_active": false, "kinetic_energy": "Ba 49%, O 25%, Mo 16%"}, {"frequency_cm-1": 156, "symmetry": "E1g", "relative_intensity": null, "raman_active": true, "kinetic_energy": "O 71%, Ba 18%"}, {"frequency_cm-1": 159, "symmetry": "A2g", "relative_intensity": null, "raman_active": false, "kinetic_energy": "O 100%"}, {"frequency_cm-1": 175, "symmetry": "E2g", "relative_intensity": null, "raman_active": true, "kinetic_energy": "O 80%"}, {"frequency_cm-1": 188, "symmetry": "B2u", "relative_intensity": null, "raman_active": false, "kinetic_energy": "Mo 61%, O 32%"}, {"frequency_cm-1": 199, "symmetry": "B1g", "relative_intensity": null, "raman_active": false, "kinetic_energy": "Cr 77%, O 22%"}, {"frequency_cm-1": 202, "symmetry": "B2g", "relative_intensity": null, "raman_active": false, "kinetic_energy": "O 100%"}, {"frequency_cm-1": 207, "symmetry": "E2g", "relative_intensity": null, "raman_active": true, "kinetic_energy": "O 56%, Cr 37%"}, {"frequency_cm-1": 211, "symmetry": "B1u", "relative_intensity": null, "raman_active": false, "kinetic_energy": "O 100%"}, {"frequency_cm-1": 226, "symmetry": "E1u (⊥ c)", "relative_intensity": 1, "raman_active": false, "kinetic_energy": "O 58%, Cr 25%, Mo 15%"}, {"frequency_cm-1": 261, "symmetry": "A2g", "relative_intensity": null, "raman_active": false, "kinetic_energy": "O 100%"}, {"frequency_cm-1": 272, "symmetry": "A2u (∥ c)", "relative_intensity": 0, "raman_active": false, "kinetic_energy": "Mo 38%, Cr 38%, O 21%"}, {"frequency_cm-1": 295, "symmetry": "E2u", "relative_intensity": null, "raman_active": false, "kinetic_energy": "Cr 76%, O 20%"}, {"frequency_cm-1": 298, "symmetry": "E1g", "relative_intensity": null, "raman_active": true, "kinetic_energy": "Cr 76%, O 24%"}, {"frequency_cm-1": 300, "symmetry": "A1u", "relative_intensity": null, "raman_active": false, "kinetic_energy": "O 100%"}, {"frequency_cm-1": 306, "symmetry": "E1u (⊥ c)", "relative_intensity": 0, "raman_active": false, "kinetic_energy": "O 88%"}, {"frequency_cm-1": 309, "symmetry": "E2u", "relative_intensity": null, "raman_active": false, "kinetic_energy": "O 92%"}, {"frequency_cm-1": 313, "symmetry": "B1u", "relative_intensity": null, "raman_active": false, "kinetic_energy": "O 100%"}, {"frequency_cm-1": 361, "symmetry": "E2u", "relative_intensity": null, "raman_active": false, "kinetic_energy": "O 57%, Mo 42%"}, {"frequency_cm-1": 365, "symmetry": "A1g", "relative_intensity": null, "raman_active": true, "kinetic_energy": "Cr 76%, O 24%"}, {"frequency_cm-1": 369, "symmetry": "E1u (⊥ c)", "relative_intensity": 100, "raman_active": false, "kinetic_energy": "O 59%, Mo 38%"}, {"frequency_cm-1": 370, "symmetry": "A2u (∥ c)", "relative_intensity": 75, "raman_active": false, "kinetic_energy": "O 56%, Mo 29%"}, {"frequency_cm-1": 384, "symmetry": "B2u", "relative_intensity": null, "raman_active": false, "kinetic_energy": "Cr 79%"}, {"frequency_cm-1": 399, "symmetry": "E1u (⊥ c)", "relative_intensity": 10, "raman_active": false, "kinetic_energy": "O 71%, Cr 24%"}, {"frequency_cm-1": 400, "symmetry": "E2g", "relative_intensity": null, "raman_active": true, "kinetic_energy": "O 74%, Cr 26%"}, {"frequency_cm-1": 425, "symmetry": "E1g", "relative_intensity": null, "raman_active": true, "kinetic_energy": "O 92%", "motion": "stretches Cr–O"}, {"frequency_cm-1": 431, "symmetry": "E2g", "relative_intensity": null, "raman_active": true, "kinetic_energy": "O 100%"}, {"frequency_cm-1": 433, "symmetry": "B1g", "relative_intensity": null, "raman_active": false, "kinetic_energy": "O 99%"}, {"frequency_cm-1": 435, "symmetry": "E2u", "relative_intensity": null, "raman_active": false, "kinetic_energy": "O 90%", "motion": "stretches Cr–O"}, {"frequency_cm-1": 437, "symmetry": "E1g", "relative_intensity": null, "raman_active": true, "kinetic_energy": "O 99%"}, {"frequency_cm-1": 440, "symmetry": "B2u", "relative_intensity": null, "raman_active": false, "kinetic_energy": "O 83%"}, {"frequency_cm-1": 453, "symmetry": "A1g", "relative_intensity": null, "raman_active": true, "kinetic_energy": "O 85%"}, {"frequency_cm-1": 474, "symmetry": "A2u (∥ c)", "relative_intensity": 39, "raman_active": false, "kinetic_energy": "O 90%", "motion": "stretches Cr–O"}, {"frequency_cm-1": 513, "symmetry": "E1u (⊥ c)", "relative_intensity": 89, "raman_active": false, "kinetic_energy": "O 88%", "motion": "stretches Cr–O"}, {"frequency_cm-1": 527, "symmetry": "E2g", "relative_intensity": null, "raman_active": true, "kinetic_energy": "O 83%, Cr 17%", "motion": "stretches Cr–O"}, {"frequency_cm-1": 552, "symmetry": "E2u", "relative_intensity": null, "raman_active": false, "kinetic_energy": "O 96%", "motion": "stretches Mo–O and Cr–O"}, {"frequency_cm-1": 568, "symmetry": "E1g", "relative_intensity": null, "raman_active": true, "kinetic_energy": "O 100%", "motion": "stretches Mo–O and Cr–O"}, {"frequency_cm-1": 573, "symmetry": "E1u (⊥ c)", "relative_intensity": 13, "raman_active": false, "kinetic_energy": "O 90%", "motion": "stretches Cr–O and Mo–O"}, {"frequency_cm-1": 578, "symmetry": "E2g", "relative_intensity": null, "raman_active": true, "kinetic_energy": "O 97%", "motion": "stretches Mo–O and Cr–O"}, {"frequency_cm-1": 609, "symmetry": "B1g", "relative_intensity": null, "raman_active": false, "kinetic_energy": "O 77%, Cr 22%", "motion": "stretches Cr–O"}, {"frequency_cm-1": 628, "symmetry": "B2u", "relative_intensity": null, "raman_active": false, "kinetic_energy": "O 89%", "motion": "stretches Cr–O"}, {"frequency_cm-1": 630, "symmetry": "A1g", "relative_intensity": null, "raman_active": true, "kinetic_energy": "O 92%", "motion": "stretches Cr–O"}, {"frequency_cm-1": 666, "symmetry": "A2u (∥ c)", "relative_intensity": 8, "raman_active": false, "kinetic_energy": "O 88%", "motion": "stretches Mo–O and Cr–O"}, {"frequency_cm-1": 709, "symmetry": "B2u", "relative_intensity": null, "raman_active": false, "kinetic_energy": "O 87%", "motion": "stretches Mo–O and Cr–O"}, {"frequency_cm-1": 756, "symmetry": "B1g", "relative_intensity": null, "raman_active": false, "kinetic_energy": "O 100%", "motion": "stretches Mo–O and Cr–O"}, {"frequency_cm-1": 756, "symmetry": "A1g", "relative_intensity": null, "raman_active": true, "kinetic_energy": "O 99%", "motion": "stretches Mo–O and Cr–O"}]}, "ground_state": {"method": "r²SCAN+U", "program": "dft", "energy_above_hull_meV_per_atom": 0, "magnetic_order": "antiferromagnetic"}, "notes_on_the_results": {"notes": ["The field's k-mesh was a little too coarse. So HSE06's response is corrected by half of the change that PBEsol+U shows from that mesh to a converged one, since HSE06's electronic permittivity changed by about that share in our tests. Uncorrected, the mean electronic permittivity is 5.21. In our tests HSE06's electronic permittivity was 5% below the measured one in MnO, and 7 to 25% below PBEsol+U's in four oxides.", "The second strongest line, at 513 cm⁻¹, is 89% as strong as the strongest, so a small error could make them change places.", "The Born charges, as means over directions and each element's atoms, are 2.92 for Ba, 3.18 for Cr, 8.37 for Mo and −2.61 for O. A line's dipole needn't follow from the mean Born charges, since their principal values run from 2.77 to 4.00 for Cr and from −4.78 to −1.61 for O."]}, "run_times": {"this_property": ["r²SCAN+U finite-difference Γ-point phonons with their ground state (60 atoms, 24 k-points, spin-polarised): 2.3 h on 16 vCPUs (AMD EPYC).", "r²SCAN+U single point with Berry-phase polarisation, 31 runs (60 atoms, 45 k-points, spin-polarised): 8.2 to 24 min each on 16 vCPUs, summing to 9.0 h.", "HSE06 single point (60 atoms, 6 k-points, spin-polarised): 79 s on 16 vCPUs (AMD EPYC).", "HSE06 DFPT permittivity and Born charges with their ground state (60 atoms, 6 k-points, spin-polarised): 2.0 h on 32 vCPUs (AMD EPYC).", "PBEsol+U single point (60 atoms, 12 k-points, spin-polarised): 41 s on 4 vCPUs (AMD EPYC).", "PBEsol+U single point (60 atoms, 48 k-points, spin-polarised): 31 s on 16 vCPUs (AMD EPYC).", "PBEsol+U single point with band energies, 3 runs (60 atoms, 48 k-points, spin-polarised): from 38 s (bands at 7 k-points) to 80 s (bands at 37 k-points) on 16 vCPUs (AMD EPYC), summing to 2.8 min.", "PBEsol+U DFPT permittivity and Born charges with their ground state (60 atoms, 6 k-points, spin-polarised): 9.8 min on 16 vCPUs (AMD EPYC).", "PBEsol+U DFPT permittivity and Born charges with their ground state (60 atoms, 24 k-points, 64-point k-mesh for the field's response in a reduced basis, spin-polarised): 16 min on 32 vCPUs (AMD EPYC).", "Together these used 257 vCPU-hours."]}}